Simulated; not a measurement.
{"formula": "KBa2MnCl8", "space_group": "P-1", "property": "magnetic ground state among collinear orders", "method": {"name": "r²SCAN+U+rVV10 (U = 1.7 eV on Mn)", "program": "dft", "known_error": "On oxides and halides with a U in our tests, it told rightly whether a magnet has a net moment or is an antiferromagnet in 158 of 184, missed measured ordered moments by 0.3 μB on average, and gave an order to 10 of 11 that really have none. Its competing phases and elements may have used any of our builds. Put on one zero, their energies agreed within 0.13 meV per atom in nine of ten, but about one magnetic run in fifty ended in another state."}, "notes": ["The moments are spins alone, and a site's is that within a sphere whose radius is about 0.4 of its atom's shortest bond.", "A label such as Cl1 counts that element's sites, in the structure's order.", "In our tests on five chlorides and bromides, the gap in r²SCAN with a U was up to 1.5 eV too narrow."], "caution": "Some of these results are doubtful; see the notes after them.", "structure": {"cell": {"a": 5.847, "b": 6.837, "c": 8.695, "alpha": 89.17, "beta": 74.16, "gamma": 85.49}, "sites": [["K", "1a", 0, 0, 0], ["Ba", "2i", 0.326, 0.4822, 0.2866], ["Mn", "1b", 0, 0, 0.5], ["Cl", "2i", 0.1657, 0.2313, 0.6155], ["Cl", "2i", 0.2068, 0.7116, 0.6295], ["Cl", "2i", 0.276, 0.3618, 0.9702], ["Cl", "2i", 0.317, -0.0105, 0.272]], "relaxed_in": "r²SCAN+U+rVV10 (U = 1.7 eV on Mn)", "starting_structure": "a calculated one from the Alexandria database"}, "values": {"magnetic_order": "ferromagnetic", "kind_of_order_is_decided_in_this_method": false, "net_moment_μB_per_formula_unit": 4.0, "magnetisation_T": 0.14, "site_moments_μB": {"Mn": 3.78, "Cl1": -0.04, "Cl2": 0.04, "Cl4": -0.04}, "list_of_orders": [{"order": "spins opposed in all of the Mn–Mn pairs at 5.85 Å, none at 6.84 Å and all at 8.69 Å", "energy_meV_per_magnetic_atom": -0.1}, {"order": "spins opposed in all of the Mn–Mn pairs at 5.85 Å, none at 6.84 Å and none at 8.69 Å", "energy_meV_per_magnetic_atom": -0.1}, {"order": "parallel spins", "energy_meV_per_magnetic_atom": 0}, {"order": "spins opposed in none of the Mn–Mn pairs at 5.85 Å, none at 6.84 Å and all at 8.69 Å", "energy_meV_per_magnetic_atom": 0.1}]}, "ground_state": {"method": "r²SCAN+U+rVV10", "program": "dft", "energy_above_hull_meV_per_atom": 66}, "notes_on_the_results": {"notes": ["By their coarse meshes of k-points, the list's energies can be several meV off.", "The magnetic order is undecided, since the lowest states are too close to rank with confidence. One of them has opposed spins and no net moment, and the values are for another.", "No state is clearly lower than this one, of those found from nine collinear starts. The list's distances and energies, per Mn, are from rougher runs with fewer k-points, on the structure relaxed from parallel spins. With the full k-points, and relaxed only where that promised a gain, the best other state lies 0.1 meV per Mn lower. That is so slight that parallel spins are shown by convention. The gap depends on the order: in r²SCAN+U+rVV10 and on the same k-points, another state, with opposed spins and no net moment, has a gap that is 0.06 eV wider. The list leaves out further states, from +2.5 up.", "The electrons with a U may settle in several states, and this is the lowest that a search found in this cell."]}}